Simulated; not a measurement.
{"material": "amorphous SiO₂/largely crystalline HfO₂ with an oxide layer of 50% Mo and 50% Ta", "family": "dipole layers between amorphous silica and largely crystalline hafnia", "design": {"dopant": "Mo", "codopant": "Ta", "share": 50}, "added_cations_1e14_per_cm2": {"Mo": 3.63, "Ta": 3.63}, "method": "Learned potentials made this structure. NEP89 quenched the two films, and PET-MAD relaxed them, and then, with every mass set to 25 u, melted the middle of the stack at 5000 K, held it at 3200 K for 4.5 ps, cooled it to 1400 K in 9 ps and then to 100 K, and relaxed it. r²SCAN at 500 eV (PAW, Γ point, dipole correction) then relaxed it for up to 12 steps, towards 0.12 eV/Å. Atoms tagged 0 stayed where the potentials put them, and those tagged 2 moved as one body. The undoped stacks' and crystalline oxides' values were calculated beforehand in the DFT code, with the same PAW files. A threshold shift is the vacuum step of a blank, which is the same stack with a layer of HfO₂, less this stack's.", "check_against_measurements": "This method missed its check: for six elements, differences between mean shifts were 0.32 V off, where 0.25 was allowed and predicting no change gives 0.44. That supports a large change's direction, and not its size. The other quantities are unchecked. No measured shift was compared for Mo.", "limits": "There is no silicon channel, gate metal or fixed charge, and the layer was put at the interface by hand. The potentials have no explicit long-range electrostatics. PET-MAD's energies favour large dipoles more than r²SCAN's do, so it probably exaggerates differences between layers. The slab's free faces can set its gap. The melt's height is fixed by an assumed volume for each oxide, which the added thickness mostly repeats.", "note": "This is one small glass. Its step scatters from glass to glass by 0.6 to 1.2 V, depending on the layer, so only the mean of many is a prediction. A state's shares are as the DFT code divides it among the atoms, and another division would give other shares.", "zero_of_the_shifts": "The blank only adds HfO₂ to HfO₂, which should shift nothing, yet its vacuum step lies 0.26 ± 0.05 V from that of the stack with no layer, for an unknown cause. So the zero of these shifts is unsure by about that much, and those from the blank were mostly more negative than the measured ones.", "threshold_shift_of_all_cells_V": {"mean": -0.344, "standard_error": 0.074, "cells": 125, "mean_from_the_stack_with_no_layer": -0.078}, "r2SCAN": {"vacuum_step_hafnia_less_silica_eV": -1.984, "slab_gap_eV": 2.701, "highest_filled_state_shares": {"O": 0.96, "Si": 0.0, "Hf": 0.03, "Ta": 0.01, "Mo": 0.0}, "lowest_empty_state_shares": {"O": 0.36, "Si": 0.01, "Hf": 0.02, "Ta": 0.05, "Mo": 0.56}, "threshold_shift_V": 0.694, "largest_force_left_eV_per_angstrom": 0.189, "dopants": {"Mo": {"effective_coordination_number": 3.8, "oxygen_bond_angstrom": 1.782, "share_of_its_oxygens_on_Si": 0.06, "share_of_its_oxygens_on_Hf": 0.25}, "Ta": {"effective_coordination_number": 4.74, "oxygen_bond_angstrom": 1.917, "share_of_its_oxygens_on_Si": 0.06, "share_of_its_oxygens_on_Hf": 0.56}}, "Si_O_Si_bridges": 47, "oxygens_on_one_Si": 2, "O_O_bonds": 0}, "structure_from_the_learned_potentials": {"cell_angstrom": [10.5, 10.5, 30.0], "elements": "O Si O Si O O O Si Si Si Si O O O O O O O Si O O O O O O O O Si Si O O O Si Si Si Si O O O O O Si O Si Si O O Si O O O Si Si Si O O Si O O O O O O O O O O Si Si O O Si O O O Hf Hf O O O O Hf Hf O O Hf O O O Hf Hf O Hf O O O O O O Hf Hf Hf O Hf Hf O O O O O O O O O Hf Hf Hf O O O O Hf Hf O O O Hf O O Hf O Hf Hf O Hf O O O O Hf O O O O Ta O O O Mo O Mo Ta O O O O O Mo O Mo O O O Ta O O O O O O O Ta O O", "tags": "000111001000100001110011001000101100001100001110000111111100111110111110122111221122221221111121112222111211111111122221222222111121212122122222111111111111111111111111111111", "positions_angstrom": [[5.39, 8.342, 5.651], [2.246, 3.444, 5.735], [2.34, 6.485, 7.719], [3.56, 8.968, 10.723], [9.032, 5.266, 10.458], [6.365, 9.17, 12.571], [1.194, 2.421, 5.017], [0.856, 8.887, 6.233], [7.674, 4.591, 9.901], [4.861, 2.137, 6.349], [2.404, 6.354, 6.09], [0.125, 1.775, 7.342], [9.743, 9.357, 10.239], [1.341, 10.381, 5.796], [5.27, 7.155, 7.967], [6.27, 3.005, 6.361], [5.158, 4.375, 8.21], [3.049, 3.849, 9.559], [1.975, 1.19, 10.913], [5.636, 6.602, 12.682], [3.773, 2.955, 5.442], [7.704, 4.504, 8.245], [8.736, 10.326, 12.47], [3.8, 5.04, 11.693], [3.962, 6.274, 5.721], [1.108, 8.76, 7.831], [2.473, 8.07, 9.933], [6.443, 4.4, 7.214], [5.823, 9.786, 6.265], [7.312, 9.922, 5.676], [7.379, 10.4, 10.27], [1.628, 7.661, 5.495], [5.421, 5.25, 11.841], [6.297, 2.641, 11.409], [0.986, 2.712, 8.322], [5.941, 8.342, 8.822], [6.418, 5.698, 6.222], [5.719, 9.681, 7.893], [3.119, 0.036, 10.735], [0.278, 8.741, 12.798], [4.353, 1.982, 7.901], [0.433, 1.247, 5.839], [5.031, 0.62, 5.791], [8.786, 10.09, 6.228], [10.131, 9.84, 11.787], [5.035, 8.642, 10.112], [3.778, 8.495, 12.254], [1.553, 7.498, 8.733], [9.752, 8.802, 5.966], [9.444, 0.815, 5.377], [1.853, 4.984, 5.4], [2.636, 4.065, 11.118], [0.077, 5.154, 10.004], [5.186, 8.132, 12.996], [0.704, 0.552, 11.68], [2.483, 2.538, 11.719], [7.22, 10.381, 11.904], [5.124, 2.538, 10.291], [0.121, 3.906, 8.97], [8.699, 10.322, 7.844], [7.552, 8.194, 9.042], [6.352, 5.402, 10.479], [5.908, 3.822, 12.461], [0.373, 6.608, 9.359], [1.52, 1.672, 9.441], [2.088, 3.343, 7.334], [1.196, 4.83, 11.155], [8.416, 9.588, 9.296], [4.407, 3.177, 8.989], [7.61, 3.094, 10.557], [6.47, 1.276, 12.235], [5.295, 6.881, 6.365], [5.408, 1.582, 18.849], [7.77, 0.589, 24.978], [7.442, 9.339, 23.165], [7.26, 4.122, 19.61], [7.328, 0.467, 19.375], [0.786, 7.533, 21.272], [10.21, 0.594, 24.928], [4.913, 9.345, 22.969], [0.91, 9.358, 19.47], [1.65, 4.007, 19.416], [1.079, 4.089, 23.454], [2.519, 4.088, 24.98], [4.96, 7.594, 24.927], [8.915, 5.839, 24.554], [0.86, 4.222, 21.253], [7.77, 4.089, 24.983], [2.192, 2.339, 23.166], [9.684, 2.282, 20.922], [7.484, 7.693, 18.932], [4.42, 6.007, 16.103], [9.83, 5.706, 17.498], [6.067, 0.714, 21.239], [2.52, 0.588, 24.98], [8.706, 0.477, 20.968], [7.075, 8.486, 17.1], [0.696, 0.602, 21.384], [7.442, 2.34, 23.167], [3.664, 5.838, 24.555], [3.665, 9.337, 24.554], [6.329, 4.09, 23.455], [2.2, 1.189, 17.899], [9.824, 5.937, 20.906], [9.93, 9.3, 20.817], [2.192, 9.339, 23.166], [6.034, 3.844, 21.179], [8.089, 2.368, 19.451], [0.091, 10.228, 16.615], [8.787, 4.163, 21.105], [0.486, 5.88, 19.208], [5.628, 4.175, 18.405], [3.314, 9.555, 19.274], [3.638, 7.728, 20.991], [4.763, 2.246, 20.9], [1.078, 0.589, 23.455], [8.916, 2.34, 24.556], [10.21, 4.094, 24.924], [10.164, 2.346, 22.97], [8.532, 4.197, 17.13], [7.77, 7.589, 24.98], [1.08, 7.589, 23.452], [8.915, 9.339, 24.555], [2.519, 7.588, 24.978], [10.164, 9.348, 22.968], [10.163, 5.848, 22.969], [4.593, 9.439, 20.822], [10.057, 3.794, 14.925], [3.491, 0.61, 21.27], [2.273, 7.73, 19.6], [2.192, 5.838, 23.166], [2.029, 0.656, 19.843], [6.329, 7.589, 23.454], [1.931, 7.348, 14.525], [6.329, 0.588, 23.454], [8.334, 5.777, 19.189], [7.442, 5.838, 23.168], [10.211, 7.594, 24.925], [8.662, 7.657, 20.841], [3.665, 2.338, 24.556], [4.914, 2.345, 22.972], [4.96, 4.093, 24.927], [4.96, 0.591, 24.926], [4.913, 5.848, 22.97], [1.779, 0.388, 16.349], [0.962, 4.222, 17.319], [4.806, 8.201, 14.574], [6.31, 9.145, 19.81], [1.164, 3.668, 15.536], [0.016, 6.35, 15.758], [10.409, 7.489, 14.256], [4.399, 5.658, 17.976], [5.698, 6.701, 18.766], [7.568, 4.679, 14.365], [0.477, 2.282, 19.437], [8.275, 1.982, 14.665], [3.09, 5.493, 19.374], [7.928, 3.449, 15.45], [8.747, 9.512, 18.971], [4.844, 2.429, 17.223], [9.289, 7.605, 17.678], [4.164, 1.207, 16.243], [2.979, 7.29, 17.624], [3.361, 7.599, 15.654], [9.174, 8.576, 15.067], [7.796, 0.52, 17.303], [3.534, 3.658, 17.213], [3.058, 2.696, 19.957], [6.178, 2.963, 16.167], [2.846, 9.412, 16.034], [9.64, 6.388, 13.275], [8.689, 9.415, 16.871], [1.594, 1.893, 15.186], [2.177, 4.59, 14.569]]}, "structure_after_r2SCAN": {"cell_angstrom": [10.5, 10.5, 30.0], "elements": "O Si O Si O O O Si Si Si Si O O O O O O O Si O O O O O O O O Si Si O O O Si Si Si Si O O O O O Si O Si Si O O Si O O O Si Si Si O O Si O O O O O O O O O O Si Si O O Si O O O Hf Hf O O O O Hf Hf O O Hf O O O Hf Hf O Hf O O O O O O Hf Hf Hf O Hf Hf O O O O O O O O O Hf Hf Hf O O O O Hf Hf O O O Hf O O Hf O Hf Hf O Hf O O O O Hf O O O O Ta O O O Mo O Mo Ta O O O O O Mo O Mo O O O Ta O O O O O O O Ta O O", "tags": "000111001000100001110011001000101100001100001110000111111100111110111110122111221122221221111121112222111211111111122221222222111121212122122222111111111111111111111111111111", "positions_angstrom": [[5.39, 8.342, 5.651], [2.246, 3.444, 5.735], [2.34, 6.485, 7.719], [3.56, 8.991, 10.708], [9.035, 5.283, 10.448], [6.4, 9.219, 12.539], [1.194, 2.421, 5.017], [0.856, 8.887, 6.233], [7.683, 4.61, 9.892], [4.861, 2.137, 6.349], [2.404, 6.354, 6.09], [0.125, 1.775, 7.342], [9.759, 9.386, 10.205], [1.341, 10.381, 5.796], [5.27, 7.155, 7.967], [6.27, 3.005, 6.361], [5.158, 4.375, 8.21], [3.063, 3.853, 9.553], [1.996, 1.223, 10.908], [5.661, 6.647, 12.627], [3.773, 2.955, 5.442], [7.704, 4.504, 8.245], [8.779, 10.329, 12.447], [3.795, 5.104, 11.651], [3.962, 6.274, 5.721], [1.108, 8.76, 7.831], [2.47, 8.086, 9.934], [6.443, 4.4, 7.214], [5.823, 9.786, 6.265], [7.312, 9.922, 5.676], [7.4, 10.455, 10.259], [1.628, 7.661, 5.495], [5.414, 5.291, 11.798], [6.307, 2.679, 11.417], [0.986, 2.712, 8.322], [5.941, 8.342, 8.822], [6.418, 5.698, 6.222], [5.719, 9.681, 7.893], [3.13, 0.06, 10.729], [0.36, 8.736, 12.672], [4.353, 1.982, 7.901], [0.433, 1.247, 5.839], [5.031, 0.62, 5.791], [8.786, 10.09, 6.228], [10.165, 9.869, 11.735], [5.034, 8.648, 10.108], [3.803, 8.548, 12.245], [1.553, 7.498, 8.733], [9.752, 8.802, 5.966], [9.444, 0.815, 5.377], [1.853, 4.984, 5.4], [2.646, 4.094, 11.102], [0.078, 5.159, 9.998], [5.226, 8.178, 12.941], [0.714, 0.6, 11.671], [2.504, 2.569, 11.716], [7.262, 10.429, 11.889], [5.136, 2.535, 10.297], [0.121, 3.906, 8.97], [8.699, 10.322, 7.844], [7.549, 8.214, 9.067], [6.359, 5.426, 10.45], [5.865, 3.866, 12.443], [0.372, 6.614, 9.357], [1.543, 1.685, 9.435], [2.088, 3.343, 7.334], [1.2, 4.841, 11.142], [8.414, 9.61, 9.291], [4.418, 3.172, 8.991], [7.615, 3.126, 10.565], [6.545, 1.332, 12.264], [5.295, 6.881, 6.365], [5.492, 1.428, 18.617], [7.814, 0.463, 24.728], [7.486, 9.213, 22.915], [7.335, 4.027, 19.405], [7.377, 0.324, 19.17], [0.852, 7.423, 21.042], [10.255, 0.468, 24.677], [4.958, 9.219, 22.719], [0.981, 9.218, 19.215], [1.751, 3.868, 19.192], [1.124, 3.963, 23.204], [2.563, 3.962, 24.73], [5.004, 7.468, 24.677], [8.96, 5.713, 24.304], [0.921, 4.108, 21.012], [7.814, 3.963, 24.732], [2.237, 2.213, 22.916], [9.738, 2.161, 20.669], [7.606, 7.516, 18.695], [4.569, 5.884, 15.87], [10.038, 5.609, 17.246], [6.125, 0.566, 20.999], [2.564, 0.462, 24.73], [8.771, 0.354, 20.739], [7.158, 8.274, 16.878], [0.762, 0.478, 21.119], [7.486, 2.214, 22.917], [3.709, 5.712, 24.305], [3.71, 9.212, 24.304], [6.374, 3.964, 23.205], [2.278, 1.07, 17.633], [9.934, 5.8, 20.652], [9.999, 9.177, 20.564], [2.236, 9.213, 22.915], [6.069, 3.72, 20.921], [8.138, 2.26, 19.212], [0.093, 10.169, 16.435], [8.848, 4.044, 20.895], [0.683, 5.817, 18.986], [5.831, 3.936, 18.04], [3.388, 9.417, 19.016], [3.711, 7.565, 20.707], [4.826, 2.099, 20.648], [1.123, 0.463, 23.204], [8.96, 2.214, 24.305], [10.255, 3.968, 24.674], [10.209, 2.22, 22.72], [8.772, 4.129, 16.738], [7.815, 7.463, 24.729], [1.124, 7.463, 23.202], [8.959, 9.213, 24.304], [2.564, 7.462, 24.728], [10.208, 9.222, 22.718], [10.208, 5.722, 22.718], [4.658, 9.282, 20.557], [10.484, 3.643, 14.764], [3.562, 0.458, 21.014], [2.334, 7.593, 19.338], [2.236, 5.712, 22.915], [2.109, 0.524, 19.583], [6.374, 7.463, 23.204], [2.091, 7.242, 14.244], [6.373, 0.462, 23.203], [8.531, 5.598, 18.919], [7.487, 5.712, 22.918], [10.255, 7.468, 24.675], [8.748, 7.51, 20.591], [3.709, 2.212, 24.306], [4.959, 2.219, 22.721], [5.004, 3.967, 24.677], [5.005, 0.465, 24.676], [4.958, 5.722, 22.72], [1.798, 0.234, 16.12], [1.209, 4.136, 17.123], [4.892, 8.227, 14.534], [6.388, 8.967, 19.568], [1.586, 3.504, 15.367], [0.243, 6.329, 15.576], [10.56, 7.415, 14.055], [4.58, 5.422, 17.712], [5.886, 6.399, 18.606], [8.058, 3.931, 13.798], [0.533, 2.173, 19.187], [8.955, 1.542, 14.87], [3.299, 5.184, 19.094], [8.31, 3.075, 15.223], [8.815, 9.386, 18.745], [5.12, 2.187, 16.888], [9.406, 7.489, 17.458], [4.454, 0.883, 16.036], [3.12, 7.073, 17.444], [3.447, 7.456, 15.474], [9.274, 8.445, 14.876], [7.744, 0.332, 17.103], [3.778, 3.394, 16.752], [3.119, 2.52, 19.709], [6.498, 2.668, 15.82], [2.79, 9.2, 15.957], [9.788, 6.301, 13.094], [8.732, 9.28, 16.653], [1.922, 1.72, 14.925], [2.522, 4.503, 14.397]]}, "run_times": ["melt and quench of 2 cells with the learned potential PET-MAD, 64 runs (174 atoms): 3,138 to 5,772 s each on 4 vCPUs (AMD EPYC, Intel Xeon).", "r²SCAN relaxation, 128 runs (174 atoms): 139 to 947 s each on 16 vCPUs (AMD EPYC, Intel Xeon).", "HSE06 single point, 4 runs (174 atoms): 534 to 1,585 s each on 16 vCPUs (AMD EPYC, Intel Xeon)."]}